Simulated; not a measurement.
{"formula": "Cs3B6H12S4Br", "space_group": "P6_3mc", "property": "refractive index and optical absorption", "method": {"name": "r²SCAN by independent particles, moved to HSE06's gap, without excitons, local fields, phonons or spin–orbit coupling", "program": "dft", "known_error": "In our tests on 54 crystals with direct gaps over 1.2 eV, it missed the refractive index measured below the gap by 3% on average, while Abbe numbers were about a quarter too high, and absorption near the edge was often only half the measured."}, "notes": ["The onsets share the error of HSE06's gap. In our tests on 19 crystals other than halides to which it gave over 6 eV, HSE06 missed the measured gap, mostly an edge of absorption, by 0.65 eV on average, and was usually too narrow.", "Coordinates of k are in the reciprocal axes of the conventional cell.", "The remaining notes are on the crystal's structure and ground state.", "The gap in r²SCAN is typically 20 to 30% too narrow, by our tests."], "caution": "Some of these results are doubtful; see the notes after them.", "values": {"refractive_index_at_long_wavelengths": 1.77, "electronic_permittivity": 3.14, "refractive_index_at_589_nm": 1.8, "refractive_index_at_589_nm_by_polarisation": {"across c": 1.8, "along c": 1.81}, "birefringence_at_long_wavelengths": 0.007, "birefringence_at_589_nm": 0.008, "abbe_number": 38, "onset_of_direct_absorption_at_1_per_μm_eV": 6.08, "onset_above_band_gap_eV": 0.06, "onset_of_direct_absorption_at_10_per_μm_eV": 6.2, "direct_absorption_at_589_nm_per_μm": 0, "efficiency_of_an_ideal_solar_cell_0.5_μm_thick_by_direct_absorption_percent": 0.0}, "structure": {"cell": {"a": 10.479, "c": 8.735}, "sites": [["Cs", "6c", 0.159, 0.841, 0], ["B", "6c", 0.2349, 0.7651, 0.3727], ["B", "6c", 0.432, 0.568, 0.662], ["H", "6c", 0.4297, 0.5703, 0.8003], ["H", "6c", 0.4939, 0.5061, 0.6113], ["H", "12d", 0.1089, 0.4107, 0.329], ["S", "2b", "1/3", "2/3", 0.2904], ["S", "6c", 0.2311, 0.7689, 0.5925], ["Br", "2a", 0, 0, 0.2528]], "relaxed_in": "r²SCAN", "starting_structure": "a calculated one from the Materials Project"}, "ground_state": {"method": "r²SCAN", "program": "dft", "energy_above_hull_meV_per_atom": 0, "magnetic_order": "none"}, "notes_on_the_results": {"notes": ["Every transition is moved up by 0.58 eV, which makes the least direct gap 6.08 eV, as in HSE06. The band gap in HSE06 is 6.02 eV, and without phonons nothing is absorbed between the two.", "The transition across r²SCAN's least direct gap, at a point near k = (0.25, 0, 0.3), is weak: its Kane energy 2|p|²/m is 0.14 eV, as a mean over polarisations (0.05 across c and 0.32 along c). That is summed over the 2 transitions within about 0.03 eV of the lowest. The first transition at that point whose mean Kane energy is 1 eV or more lies 0.41 eV higher.", "The polarisations' onsets lie close together: their spread, from where one reaches 1 per μm to where all do, is 0.01 eV.", "Up to 13 eV, the mean ε₂, smoothed, has peaks of 1.9 at 6.7 eV, 5.6 at 8.2 eV and 6.9 at 9.8 eV.", "Spin–orbit coupling, which is left out, narrows the band gap by 0.06 eV, and may move the onsets by as much."]}, "run_times": {"this_property": ["HSE06 single point with band energies (52 atoms, 12 k-points, bands at 6 k-points): 53 s on 32 vCPUs (AMD EPYC).", "r²SCAN single point with independent-particle optics, 2 runs (52 atoms, 36 k-points): 31 s (1 k-point for the optics, 114 empty bands) and 9.2 min (182 empty bands) on 16 vCPUs (AMD EPYC).", "Together these used 3.1 vCPU-hours."]}}